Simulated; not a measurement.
{"formula": "Sc2Ta4Zn3C3", "space_group": "C2/c", "property": "relaxed structure and formation energy", "method": {"name": "r²SCAN", "program": "dft", "known_error": "On alloys and other crystals with few anions or none in our tests, it missed measured formation enthalpies by 0.05 eV per atom and volumes by 1.5% on average. Its competing phases and elements may have used any of our builds. Put on one zero, their energies agreed within 0.13 meV per atom in nine of ten, but about one magnetic run in fifty ended in another state."}, "notes": ["A learned potential took the relaxation's first steps, and DFT finished it. No distortion of lower symmetry was looked for, except any that an order of spins or orbitals brings, so the crystal may be unstable against one.", "The values with spin–orbit coupling rest on a further run, with no atom moved. All the others leave it out.", "The hull is built from a list of measured and predicted phases of these elements, in the same method. Most of those were relaxed by a learned potential and then loosely by DFT, which in a few left the potential's cell as it was.", "In our tests the cohesive energies of 22 transition metals missed by 0.4 eV per atom on average, and a compound carries its elements' errors in proportion.", "The states at the Fermi level are averaged over about 0.1 eV.", "A label such as Ta1 counts that element's sites, in the structure's order.", "Our list of phases has no other structure of this formula, so none was compared."], "values": {"formation_energy_eV_per_atom": -0.583, "energy_above_hull_meV_per_atom": 39, "cohesive_energy_eV_per_atom": 6.18, "band_gap_eV": 0.0, "states_at_fermi_level_per_eV_per_atom": 0.4, "unenhanced_sommerfeld_coefficient_mJ_per_K2_per_mol_of_atoms": 0.95, "density_g_per_cm3": 9.72, "volume_Å3_per_atom": 14.89, "magnetic_order": "none", "formation_energy_with_spin_orbit_eV_per_atom": -0.583, "band_gap_with_spin_orbit_eV": 0.0, "states_at_fermi_level_with_spin_orbit_per_eV_per_atom": 0.4, "dimensions_of_bonding": 3, "is_polar": false, "nearest_neighbours_Å": {"Ta–C": 2.12, "Sc–C": 2.32, "Zn–Zn": 2.75}, "neighbours": {"Sc": "3 C (1 at 2.32, 1 at 2.33 and 1 at 2.36 Å), 8 Ta at 3.10 to 3.22 Å, 6 Zn at 3.24 to 3.57 Å and 1 Sc at 3.38 Å", "Ta1 and Ta2": "3 C at 2.12 to 2.18 Å, 3 Zn at 2.79 to 2.81 Å, 5 Ta at 2.94 to 3.20 Å and 4 Sc at 3.10 to 3.22 Å", "Zn1 and Zn2": "4 Zn at 2.75 Å, 4 Ta at 2.79 to 2.81 Å and 4 Sc at 3.24 to 3.57 Å", "C1 and C2": "4 Ta at 2.12 to 2.18 Å and 2 Sc at 2.32 to 2.36 Å [CTa₄Sc₂ octahedron, angles 85 to 96°]"}, "lowest_mixture_of_other_formulas": [{"formula": "Ta2C", "space_group": "P-3m1", "share_of_atoms": 0.375, "formation_energy_eV_per_atom": -0.698, "structure_is_from": "the Materials Project"}, {"formula": "ScZn2", "space_group": "P6/mmm", "share_of_atoms": 0.375, "formation_energy_eV_per_atom": -0.407, "structure_is_by_analogy": true}, {"formula": "ScTa2C3", "space_group": "Immm", "share_of_atoms": 0.25, "formation_energy_eV_per_atom": -0.83, "structure_is_from": "Alexandria"}], "energy_above_that_mixture_meV_per_atom": 39}, "structure": {"cell": {"a": 9.482, "b": 5.474, "c": 14.144, "beta": 103.28}, "sites": [["Sc", "8f", 0.044, 0.0801, 0.8951], ["Ta", "8f", 0.1107, 0.4075, 0.0824], ["Ta", "8f", 0.2264, 0.4201, 0.4176], ["Zn", "4e", 0, 0.4397, 0.25], ["Zn", "8f", 0.2376, 0.1518, 0.2515], ["C", "4c", 0.25, 0.25, 0], ["C", "8f", 0.0844, 0.253, 0.5001]], "relaxed_in": "r²SCAN", "before_relaxation": {"source": "a calculated one from the Open Quantum Materials Database", "space_group": "C2/c", "cell": {"a": 9.524, "b": 5.499, "c": 14.233, "beta": 103.2}, "sites": [["Sc", "8f", 0.0444, 0.0797, 0.8958], ["Ta", "8f", 0.1105, 0.4078, 0.0821], ["Ta", "8f", 0.2266, 0.4201, 0.4179], ["Zn", "4e", 0, 0.4413, 0.25], ["Zn", "8f", 0.2366, 0.1511, 0.2515], ["C", "4c", 0.25, 0.25, 0], ["C", "8f", 0.0842, 0.2524, 0.5]]}}, "notes_on_the_results": {"notes": ["Through its 3 C, Sc shares edges with 1 Sc and 2 Ta, and corners with 1 Sc (Sc–C–Sc 180°) and 8 Ta. Through its 3 C, each Ta shares edges with 1 Sc and 2 Ta, and corners with 4 Sc and 5 Ta (Ta–C–Ta 93 to 180°). That count leaves out Zn.", "The formation energy is relative to hcp Sc (ferromagnetic in r²SCAN, unlike the real metal; the moments lower that metal by about 40 meV per Sc atom), bcc Ta, hcp Zn and graphite.", "No lower state came from starting with parallel spins."]}, "run_times": {"relaxation_and_ground_state": ["The learned potential PET-MAD, first guess at the structure, which DFT may not use (24 atoms): 13 s on 4 vCPUs (AMD EPYC).", "r²SCAN single point, 5 runs (24 atoms): from 14 s (98 k-points, light settings) to 45 s (243 k-points) on 16 vCPUs (Intel Xeon), summing to 2.4 min.", "r²SCAN relaxation (24 atoms, 120 k-points, 5 steps): 37 s on 16 vCPUs (Intel Xeon).", "r²SCAN single point with band energies (24 atoms, 147 k-points, bands at 164 k-points): 53 s on 16 vCPUs (Intel Xeon).", "r²SCAN single point with density of states (24 atoms, 54 k-points, 432-point k-mesh for the density of states): 47 s on 16 vCPUs (Intel Xeon).", "r²SCAN+SOC single point with density of states (24 atoms, 54 k-points, 432-point k-mesh for the density of states): 97 s on 16 vCPUs (Intel Xeon).", "Together these used 1.7 vCPU-hours."]}}